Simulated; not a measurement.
{"formula": "K2AcNpS4", "space_group": "P2/m", "property": "magnetic ordering temperature, exchange couplings and magnons", "method": {"name": "r²SCAN+rVV10 fit to collinear orders' energies, with a classical Monte Carlo", "program": "The DFT code and UppASD 6.0.2", "known_error": "Our tests had too few crystals with such spins to give its error."}, "notes": ["These values belong to the calculated collinear order, which may well not be the real one, and another order would have others.", "The couplings are from the energies of collinear orders, with the relaxed crystal held. 16 runs were made, in cells of up to 32 atoms. The k-meshes have 12 to 27 points.", "The Curie–Weiss temperature is much rougher than an ordering temperature, and can have the wrong sign where couplings compete.", "With the same couplings, quantum spins S would have mean-field and Curie–Weiss temperatures (S + 1)/S times as large as these classical ones.", "The remaining notes are on the crystal's structure and ground state.", "A partly filled 5f shell has several states in r²SCAN, and a calculation can end in one that is up to 0.1 eV per atom above the lowest, with another gap and another ranking of the magnetic orders.", "The ground state's moments on neptunium are the spins alone, without the orbital moments that spin–orbit coupling brings. The real moments on neptunium, and their order, may be quite different, or they may vanish.", "r²SCAN puts the filled 5f levels of neptunium too high and the empty ones too low, so the real gap may be much wider than r²SCAN's.", "With spin–orbit coupling a gap in r²SCAN+rVV10 is usually too narrow, so it needn't be nearer the real one than the gap without.", "r²SCAN+rVV10 can choose the wrong magnetic order, or give one to a crystal that really has none."], "caution": "Some of these results are doubtful; see the notes after them.", "structure": {"cell": {"a": 7.426, "b": 4.277, "c": 7.694, "beta": 108.7}, "sites": [["K", "1a", 0, 0, 0], ["K", "1e", 0.5, 0.5, 0], ["Ac", "1f", 0, 0.5, 0.5], ["Np", "1g", 0.5, 0, 0.5], ["S", "2m", 0.2515, 0, 0.7164], ["S", "2n", 0.2743, 0.5, 0.2896]], "relaxed_in": "r²SCAN+rVV10", "starting_structure": "a calculated one from the Alexandria database"}, "values": {"neel_temperature_K": null}, "ground_state": {"method": "r²SCAN+rVV10", "program": "dft", "energy_above_hull_meV_per_atom": 11, "magnetic_order": "antiferromagnetic", "kind_of_order_is_decided_in_this_method": false}, "notes_on_the_results": {"notes": ["Because of the f moments of Np, none of the figures below is given as a value.", "They are fitted to E = −Σ J e·e over pairs of unit vectors, so a positive J favours parallel spins. There are 5 couplings, out to 8.6 Å, which take in those of longer bonds. Of the couplings, 2 are too small to tell from none, and taken as none. The fit misses the energies by 0.04 meV per spin, where those energies span 5.9 meV per spin. The spins are Np 4.0 μB, by the orders' net moments. Spin–orbit coupling is left out, and the functional describes the f moments of Np badly, so what follows may be far from the truth.", "The chief couplings in meV, each with the first atom's number of such neighbours and how their spins lie: Np–Np +2.72 (2 at 4.28 Å, parallel), −0.22 (2 at 7.43 Å, opposed), −0.02 (4 at 8.57 Å, opposed).", "All of one atom's couplings add up to: Np +5.97 meV. In such a sum each counts as positive where it favours this order. In the model, parallel spins lie 0.54 meV per spin above this order, with the structure held.", "In the model this order is stable against every small turn, so no spiral, canting or other order lies lower.", "In a classical Monte Carlo (UppASD) it orders at 5.9 K, against 23 K in mean field. In one direction its order has next to no stiffness, since its layers or chains are hardly coupled or since couplings cancel, and a lone layer or chain of such spins never quite orders. So the Monte Carlo's figure is only an estimate: the temperature at which the order spreads across the finite sample that was simulated, or across one of its layers. Whether and where the real crystal orders would depend on its anisotropy and on quantum fluctuations, which are left out. The Curie–Weiss temperature is +19 K for these classical spins.", "Magnons, by UppASD's linear spin-wave theory without anisotropy: their band is 5.7 meV wide, and long waves travel at 0.56 km/s in the fastest direction. The long waves' speed in the slowest direction couldn't be settled.", "The remaining notes are on the crystal's structure and ground state.", "The magnetic order is undecided, since the lowest states are too close to rank with confidence.", "The gap depends on the order: in r²SCAN+rVV10 and on the same k-points, another state, with a net moment of 4.0 μB per formula unit, has a gap that is 0.11 eV narrower."]}, "run_times": {"this_property": ["r²SCAN+rVV10 single point, 16 runs (spin-polarised): from 25 s (16 atoms, 24 k-points) to 1.9 min (32 atoms, 12 k-points) on 16 vCPUs, summing to 16 min.", "UppASD, classical Heisenberg Monte Carlo temperature scan with the model's ground state and spin waves (2 spins and 8 couplings per cell, supercells of some thousands of spins): 14 s on 16 vCPUs (Intel Xeon).", "Together these used 4.2 vCPU-hours."]}}